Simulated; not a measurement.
{"formula": "BeSeO3·H2O", "space_group": "P2_12_12_1", "property": "large polarons", "method": {"name": "r²SCAN, by Fröhlich's model and Feynman's solution of it, from the band masses, the Born charges and the vibrations at Γ", "program": "dft", "known_error": "In our tests on six simple semiconductors and halides, the electrons' coupling lay within 20% of the value that follows from measurements in five (listed by Devreese, arXiv:cond-mat/0004497) and was half of it in CuCl (whose measured phonon we took from memory), and holes, edges of d or f bands and compounds of Pb, Bi or Po weren't tested."}, "notes": ["Spin–orbit coupling is left out. Where an edge is made of the levels of Se, other than s levels, it can change that carrier's mass severalfold, and the other values change with the mass.", "Masses are in electron masses, at the polar phonons' energy from each band edge, and α is the Fröhlich coupling. The model leaves out short-range forces, which can trap a carrier whatever its α.", "Here k is in the reciprocal vectors of the cell that is given.", "The remaining notes are on the crystal's structure and ground state.", "The gap in r²SCAN is typically 20 to 30% too narrow, by our tests."], "values": {"electron_frohlich_coupling": 3.84, "electron_polaron_binding_meV": 360, "electron_polaron_mass_m_e": null, "hole_frohlich_coupling": 4.96, "hole_polaron_binding_meV": 462, "hole_polaron_mass_m_e": null, "mean_longitudinal_polar_phonon_meV": 87}, "structure": {"cell": {"a": 5.593, "b": 7.524, "c": 7.819}, "sites": [["Be", "4a", 0.114, 0.2383, 0.2323], ["H", "4a", 0.1325, 0.5918, 0.5588], ["H", "4a", 0.2269, 0.5381, 0.1845], ["Se", "4a", 0.2077, 0.0842, 0.5764], ["O", "4a", 0.091, 0.0874, 0.0836], ["O", "4a", 0.1614, 0.767, 0.2117], ["O", "4a", 0.21, 0.8302, 0.8841], ["O", "4a", 0.2336, 0.4152, 0.142]], "relaxed_in": "r²SCAN", "starting_structure": "a calculated one from the Materials Project"}, "ground_state": {"method": "r²SCAN", "program": "dft", "energy_above_hull_meV_per_atom": 0, "magnetic_order": "none"}, "notes_on_the_results": {"notes": ["ε∞ is 2.80 and ε₀ is 5.52, and 1/ε∞ − 1/ε₀, as a mean over directions, is 0.175. The longitudinal polar modes that screen most lie between 30 and 122 meV. One mean stands for them only roughly.", "Electrons, at Γ: the conductivity mass is 2.8, and α uses ⟨√m⟩² = 2.8. Summed over the polar modes, α is 3.84, and with a mean phonon of 89 meV the length √(ħ/2mω) is 3.9 Å. The polaron is bound by 360 meV, and its mass is 9.5. With the band's anisotropy, the coupling adds to the polaron's mass, to first order, as α = 5.21 would in a round band. By direction and band, the masses run from about 1.0 to 14 or more, so one mass stands for them only roughly. So heavy a carrier, with so short a length, may really be a small polaron, which this model doesn't describe. Many carriers would lie further from the edge than the band was followed, so the conductivity mass and the polaron's mass are rough. The band is no ellipsoid, and by a rough estimate its warping could change the polaron's mass by over a fifth. So the polaron's mass counts as no value.", "Holes, at Γ: the conductivity mass is 5.9, and α uses ⟨√m⟩² = 4.5. Summed over the polar modes, α is 4.96, and with a mean phonon of 87 meV the length √(ħ/2mω) is 3.1 Å. The polaron is bound by 462 meV, and its mass is 25. With the band's anisotropy, the coupling adds to the polaron's mass, to first order, as α = 5.49 would in a round band. By direction and band, the masses run from about 2.2 to 8.3 or more, so one mass stands for them only roughly. So heavy a carrier, with so short a length, may really be a small polaron, which this model doesn't describe. Many carriers would lie further from the edge than the band was followed, so the conductivity mass and the polaron's mass are rough. The band is no ellipsoid, and by a rough estimate its warping could change the polaron's mass by over a fifth. So the polaron's mass counts as no value. Another valley at the zone-boundary point k = (0.5, 0, 0.5), 0.08 eV further from the gap, is left out.", "Each band within 0.12 eV of an edge is calculated out to 0.4 Å⁻¹ from it, and interpolated smoothly between the calculated directions. The conductivity mass is from the carriers' mean squared speed in those bands, by Boltzmann's weights. Their kT is set to two fifths of the phonons' energy, so that a parabolic band's current would be carried at that energy.", "For the coupling and the range of masses, a band is taken as a parabola in each direction, which understates α and the polaron's mass where it flattens further out. Where it doesn't reach the phonons' energy, the parabola is fitted where it comes nearest to that, and is rough. In the coupling, a split-off band counts by its Boltzmann factor at 300 K, or is left out if it's over 0.04 eV away and flat in some direction. A polaron's mass is the conductivity mass times the factor that Feynman's whole solution gives for the ellipsoid that best fits its band."]}, "run_times": {"this_property": ["r²SCAN DFPT Γ-point phonons, permittivity and Born charges with their ground state (32 atoms, 36 k-points, further k-points of its own for the field's response): 80 s on 16 vCPUs (AMD EPYC).", "r²SCAN single point with band energies (32 atoms, 36 k-points, bands at 56 k-points): 17 s on 16 vCPUs (AMD EPYC).", "r²SCAN single point with band energies, 3 runs (32 atoms, 36 k-points, bands at 11 k-points): 21 to 28 s each on 4 vCPUs (AMD EPYC), summing to 71 s.", "Together these used 31 vCPU-minutes."]}}